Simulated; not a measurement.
{"formula": "CdRh2S4", "space_group": "Fd-3m", "property": "spin–orbit splittings at the band edges", "method": {"name": "r²SCAN with spin–orbit coupling", "program": "dft", "known_error": "In our tests on 11 semiconductors with no atom heavier than tellurium, r²SCAN's split-off energies were typically 5% under the measured ones (in Carrier and Wei, arXiv:cond-mat/0403409), while its gaps are usually too narrow, and its spin splittings have had only one test against measurement (Sakano et al., arXiv:1205.3005)."}, "notes": ["The bands, and so the gap, were made self-consistent with spin–orbit coupling, with no atom moved.", "The crystal has an inversion, which with time reversal keeps every level twofold, so no band's spins are split.", "Coordinates of k are in the reciprocal axes of the conventional cell."], "structure": {"origin_choice": 2, "cell": {"a": 10.201}, "sites": [["Cd", "8a", 0.125, 0.125, 0.125], ["Rh", "16d", 0.5, 0.5, 0.5], ["S", "32e", 0.2677, 0.2677, 0.2677]], "relaxed_in": "r²SCAN", "starting_structure": "a guess, made by putting other elements into a structure that a learned potential had relaxed, and scaling its cell"}, "values": {"r²SCAN_gap_without_the_coupling_eV": 1.07, "r²SCAN_gap_with_the_coupling_eV": 1.07, "valence_top_at": "near k = (0.67, 0.67, 0)", "conduction_bottom_at": "near k = (0.9, 0, 0)", "valence_spin_splitting_meV": 0, "valence_spin_splitting_coefficient_α_eV_Å": 0, "conduction_spin_splitting_meV": 0, "conduction_spin_splitting_coefficient_α_eV_Å": 0}, "ground_state": {"method": "r²SCAN", "program": "dft", "energy_above_hull_meV_per_atom": 0, "magnetic_order": "none"}, "notes_on_the_results": {"notes": ["Without the coupling, neither edge is a threefold level that lies clear of the other bands, so no split-off energy is given.", "The remaining notes are on the crystal's structure and ground state.", "At its size, the gap in r²SCAN is typically 20 to 40% too narrow, by our tests, and can be under half the real one."]}, "run_times": {"this_property": ["r²SCAN+SOC single point with band energies (14 atoms, 4×4×4 k-mesh, with a search for the band edges over many further k-points): 10 s on 16 vCPUs (AMD EPYC)."]}}